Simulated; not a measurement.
{"film": "amorphous Na₂Si₂O₅", "guest": "Ba", "method": "Plane-wave PAW DFT in our DFT code, at Γ, in fixed periodic cells with one added atom of the guest. Many starts were proposed by a learned potential, and r²SCAN found every structure here, with a cutoff of 330 eV, coarse grids and a held total spin. Energies are single points at those structures, with a free spin and the program's search for lower electronic states, in r²SCAN, r²SCAN+rVV10 and PBEsol at 570 eV, and in HSE06 and DD-PBE0 at 510 eV. (The cutoffs are smooth, and the program's warnings quote their upper ends, 10% higher.) Another method may prefer another site, spin or path than r²SCAN's. DD-PBE0 is PBE0 with 1/ε∞ of exact exchange, here 0.44. A full shell with a wide gap was tested for a magnetic state only in r²SCAN. There is no spin–orbit coupling, and no thermal or zero-point term. A cell's highest filled and lowest empty Kohn–Sham levels are given where they lie at the guest, shifted for its images, which can put them outside the gap.", "cells": "The film is modelled by 6 periodic cells, with no surface, which were chosen from 8 for a low energy, a wide gap and few dangling bonds. First the learned potential PET-MAD-S 1.6 quenched them from the melt at a median rate of about 70 K/ps, with springs to keep hot anions from pairing. r²SCAN, in an earlier build of our DFT code, then aged each by keeping whichever of over 100 local disturbances lowered it, and r²SCAN+rVV10 relaxed it to zero stress. This record uses 2 of them.", "check_against_measurements": "We found no measured energy of solution or charge level to check these against. Ten ions' bonds in silica, two silicate glasses and As₂Se₃ were a mean of 3.7% from those in X-ray absorption, and mostly too long, which missed our mark of 3%. The measured ions have compensating charges nearby, which these lack, and six are in a glass of another composition.", "known_errors": "Cells scatter by a median 0.14 eV, and in 10 trials another seed's first search moved the stablest energy by a mean of 0.15 eV (each about 6% of a typical one), and at worst by 0.65 eV. In cells four times as large, 9 energies at charge +1 moved by a mean of 0.02 eV (about 1%), 16 at +2 by 0.10 eV (2%), and 10 at higher charges by 0.25 eV (5%), and at worst by 0.53 eV. About a tenth of charged sites have a potential that is centred away from the guest, and can be further off. VASP's r²SCAN, at the same structures, differed from 21 energies of solution by a mean of 0.04 eV (1.5%). A search twice as hard found a site over 0.1 eV lower for 16 of 81 charges, and ended that much higher for 3. Real films have rarer and deeper sites, and other defects, than a few small cells do, and their density may differ.", "film_alone": {"atoms_in_a_cell": {"Na": 24, "O": 60, "Si": 24}, "density_g_per_cm3": 2.49, "r²SCAN_permittivity_at_Γ_as_a_median_of_three_cells": {"static": 5.92, "optical": 2.27}, "gap_at_Γ_eV": {"r²SCAN": 4.28, "r²SCAN+rVV10": 4.16, "PBEsol": 3.69, "HSE06": 5.36, "DD-PBE0": 8.0}}, "definitions": "An energy of solution is that of moving one atom from its own crystal (bcc Ba, relaxed in each semilocal method on a dense mesh), or from the vacuum, to the lowest site found in a cell. Any electrons go to or from the middle of that method's gap. A real contact sets another Fermi level, and each eV higher adds the charge × 1 eV, so a negative energy needn't mean that the metal dissolves. A charge is the whole cell's, and needn't be the guest's oxidation state. Its images are corrected by Kumagai and Oba's scheme. Charges from 0 to +2 were tried. A learned potential relaxed over 100 starts in a cell, in its voids and its bonds, and at each charge r²SCAN relaxed the lowest few and some others. In cell 1 r²SCAN also started from low sites found there for Sr and Tl. In cell 2 r²SCAN also started from low sites found there for Tl. The guest replaces no atom, so a slow reaction with the film could end lower. A charge has values only if r²SCAN leaves no loose electron, hole or spin in the film in at least half of the cells, though the film's own bonds may take up or give a pair of electrons. A level under 0 or over the gap lies in a band. Two of the film's atoms count as bonded up to 0.33 Å over their covalent radii's sum, unless both are Si, Ge, B or P and they share two or more N, O or C neighbours. A bond is listed as broken or made only if their distance also changes by over 0.5 Å, and a metal's contacts with metals, Si or Ge aren't listed.", "stablest_charge_at_mid-gap": {"r²SCAN": "+2", "r²SCAN+rVV10": "+2", "PBEsol": "+2", "HSE06": "+2", "DD-PBE0": "+2"}, "its_mean_energy_of_solution_eV": {"from_its_crystal": {"r²SCAN": -3.81, "r²SCAN+rVV10": -4.17, "PBEsol": -3.55}, "from_the_free_atom": {"r²SCAN": -5.82, "r²SCAN+rVV10": -6.36, "PBEsol": -5.67, "HSE06": -5.81, "DD-PBE0": -6.71}}, "references'_moments_μB": {"an_atom_of_its_crystal": {"r²SCAN": 0.0, "r²SCAN+rVV10": 0.1, "PBEsol": 0.0}}, "mean_charge_levels_over_the_valence_edge_eV": {"r²SCAN": {"+2/0": 3.41}, "r²SCAN+rVV10": {"+2/0": 3.39}, "PBEsol": {"+2/0": 3.08}, "HSE06": {"+2/0": 4.3}, "DD-PBE0": {"+2/0": 6.06}}, "methods_agree_on": {"the_stablest_charge": true, "the_sign_from_its_crystal": true, "the_sign_from_the_free_atom": true}, "by_charge": {"0": {"mean_from_its_crystal_eV": {"r²SCAN": -1.26, "r²SCAN+rVV10": -1.54, "PBEsol": -1.09}, "mean_from_the_free_atom_eV": {"r²SCAN": -3.27, "r²SCAN+rVV10": -3.74, "PBEsol": -3.2, "HSE06": -2.58, "DD-PBE0": -2.58}, "r²SCAN_lowest_sites": {"cell 1": {"from_its_crystal_eV": -1.5, "film's_bonds_changed": {"broken": {"Na–O": 15, "Si–O": 2}, "made": {"Na–O": 17, "Si–O": 1}}, "neighbours_Å": "O 2.59, O 2.62, O 2.78, O 2.81, O 2.89, O 3.04, O 3.09, O 3.11", "guest's_Bader_charge_e": 1.65, "cell's_moment_μB": 0, "atoms_within_3.6_Å_of_the_guest_xyz": "O 1.88 -1.77 -0.05; O 1.66 0.88 1.83; O -0.68 -1.09 2.47; O -2.43 -1.30 0.55; O -1.66 -1.32 -1.97; O 0.18 2.83 1.09; O 2.17 1.14 -1.89; O -0.70 -3.01 -0.36; Na 1.60 -1.25 2.45; Si -2.13 -2.31 -0.69; Na -0.28 1.05 3.21; Si 1.74 2.45 1.62; Si -2.24 -1.55 2.26; O -3.24 1.45 -0.17"}, "cell 2": {"from_its_crystal_eV": -1.03, "film's_bonds_changed": {"broken": {"Na–O": 18, "Si–O": 2}, "made": {"Na–O": 16, "Si–Si": 1}}, "neighbours_Å": "O 2.56, O 2.64, O 2.65, O 2.71, O 2.73, O 2.77, O 2.99, Na 3.33, O 3.34", "cell's_moment_μB": 0, "atoms_within_3.6_Å_of_the_guest_xyz": "O 2.29 1.09 -0.33; O 1.60 -1.70 1.22; O -1.99 -0.76 1.58; O -0.01 0.77 -2.59; O -0.63 2.20 1.48; O -2.53 -0.48 -1.02; O 1.56 -1.40 -2.13; Si -3.06 -1.07 0.42; Si 0.92 -0.37 -3.15; Na 3.08 -1.12 -0.55; Na -2.24 2.34 -0.76; O -0.86 -3.23 0.02; Na -0.49 -2.42 2.27; Na 1.22 -3.18 -0.64"}}}, "+2": {"mean_from_its_crystal_eV": {"r²SCAN": -3.81, "r²SCAN+rVV10": -4.17, "PBEsol": -3.55}, "mean_from_the_free_atom_eV": {"r²SCAN": -5.82, "r²SCAN+rVV10": -6.36, "PBEsol": -5.67, "HSE06": -5.81, "DD-PBE0": -6.71}, "r²SCAN_lowest_sites": {"cell 1": {"from_its_crystal_eV": -3.98, "charge_correction_in_that_eV": 0.96, "film's_bonds_changed": {"broken": {"Na–O": 25}, "made": {"Na–O": 27}}, "neighbours_Å": "O 2.55, O 2.75, O 2.77, O 2.79, O 2.84, O 3.05, O 3.16, O 3.31", "guest's_Bader_charge_e": 1.67, "cell's_moment_μB": 0, "atoms_within_3.6_Å_of_the_guest_xyz": "O 0.48 -1.52 2.00; O -2.05 -1.75 0.53; O -2.32 0.65 -1.35; O 1.08 -1.38 -2.17; O 2.43 0.62 1.33; O 0.68 2.63 1.39; O 0.65 2.87 -1.15; O 1.06 1.16 -2.91; Si 1.83 1.79 2.22; O -2.33 0.05 2.54; Na 2.69 -1.74 1.36; Na -2.58 -1.70 -1.62; Si 0.89 -0.39 -3.38; Si -2.55 -1.52 2.00"}, "cell 2": {"from_its_crystal_eV": -3.63, "charge_correction_in_that_eV": 0.94, "film's_bonds_changed": {"broken": {"Na–O": 20, "Si–O": 1}, "made": {"Na–O": 16, "Si–O": 1}}, "neighbours_Å": "O 2.53, O 2.58, O 2.69, O 2.71, O 2.80, O 2.80, O 3.37", "guest's_Bader_charge_e": 1.63, "cell's_moment_μB": 0, "atoms_within_3.6_Å_of_the_guest_xyz": "O 1.49 -1.47 1.43; O -2.56 0.32 -0.11; O -0.61 2.30 1.24; O -0.77 -2.59 0.10; O 1.37 -1.13 -2.16; O -0.16 1.05 -2.59; Na 1.40 -2.79 -0.56; Na -1.95 2.39 -1.02; Si 0.79 -0.05 -3.18; O 2.09 2.29 1.32; Si -3.37 -0.86 -0.81; O 3.45 0.92 -0.44"}}}}, "charges_with_no_value": {"+1": "In r²SCAN an electron lies in the film, away from the guest, in most or all of the cells."}, "run_times": ["the guest's starting places, by geometry alone, 2 runs: 10 s each on 4 vCPUs (AMD EPYC 9755).", "relaxations with a learned potential, and not DFT, 12 runs (109 atoms): 6 to 51 s each on one shared H100.", "relaxations at each charge, in r²SCAN at the searches' cutoff, in our DFT code, 2 runs (109 atoms): 44 to 55 s each on one H100.", "relaxations at each charge, in r²SCAN at the searches' cutoff, in our DFT code, 6 runs (109 atoms): 34 to 109 s each on 4 vCPUs (AMD EPYC 9755).", "single points in r²SCAN, then r²SCAN+rVV10, then PBEsol, with the search for lower states, in our DFT code, 6 runs (108 to 109 atoms): 43 to 120 s each on 8 vCPUs (AMD EPYC, AMD EPYC 9755).", "single points in HSE06, then DD-PBE0, with the search for lower states, in our DFT code, 2 runs (108 atoms): 13 to 14 s each on one H200.", "relaxations of the film with the guest taken out, in r²SCAN at the searches' cutoff, in our DFT code, 2 runs (108 atoms): 270 to 643 s each on 4 vCPUs (AMD EPYC 9755).", "single points in r²SCAN, with the search for lower states, in our DFT code, 2 runs (108 atoms): 82 to 109 s each on 8 vCPUs (AMD EPYC 9755).", "single points in HSE06, then DD-PBE0, with the search for lower states, in our DFT code, 4 runs (109 atoms): 14 to 26 s each on one H100.", "the free atom in r²SCAN, in our DFT code (1 atoms): 441 s on 8 vCPUs (AMD EPYC).", "the free atom in r²SCAN+rVV10, in our DFT code (1 atoms): 303 s on 8 vCPUs (AMD EPYC).", "the free atom in PBEsol, in our DFT code (1 atoms): 15 s on 8 vCPUs (AMD EPYC).", "the free atom in HSE06, in our DFT code (1 atoms): 33 s on 8 vCPUs (AMD EPYC).", "the free atom in DD-PBE0, in our DFT code (1 atoms): 131 s on 8 vCPUs (Intel Xeon).", "the guest's own crystal, relaxed in r²SCAN, in our DFT code (1 atoms): 53 s on 8 vCPUs (AMD EPYC).", "the guest's own crystal, relaxed in r²SCAN+rVV10, in our DFT code (1 atoms): 241 s on 8 vCPUs (AMD EPYC).", "the guest's own crystal, relaxed in PBEsol, in our DFT code (1 atoms): 17 s on 8 vCPUs (AMD EPYC)."]}